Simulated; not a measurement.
{"series": "NiAl(110) | about 15 O atoms per nm² | another conductor", "what_changes": "that conductor, and with it the match of the lattices", "about": "These values are gathered from the members' own records, and the series may have further members that aren't given here. A pair of members is compared in the methods that have both. The methods disagree on it if two put it in opposite orders, each by more than any stated margin, and it's otherwise too close to tell if one is within that margin. Signs are counted likewise. A percentage is null where the mean size is within the margin. Agreement between methods doesn't show that they're right.", "quantities": [{"quantity": "the specific resistance at 300 K, in fΩ m²", "methods_and_checks": ["Landauer transmission at zero bias between perfect leads, by plane-wave DFT, with every method on one structure. The value is 1/G − (1/G₁ + 1/G₂)/2, where G₁ and G₂ are the ballistic conductances of the two leads alone. A join with foreign atoms is in the lowest form that was found with the conductors' faces free to rearrange, and not as a process would leave it. Leads of one conductor are aligned or twinned, so their clean join has no ordinary grain boundary and little or no resistance, whereas two conductors' has its own. Its values can differ twofold between nearly tied forms, or between repeats. This method missed its lab check. On sharp joins of 27 pairs of elemental metals, the main method differed from the resistances measured in cold, mostly sputtered multilayers by a factor of 1.8 on average, with 16 too high, and several off by over threefold. A magnet counted by a quarter of the sum of its two spins' resistances. Without the 4 pairs that mix most in those samples the mean factor was 1.6. Where two pairs' measurements differ by over 75%, it ordered them rightly 83% of the time. Through a layer of h-BN it was many orders of magnitude under the one measurement, whose transferred sheet may not have been in clean contact. We found no usable measurement for a conducting liner, a residue or a compound's join."], "members": [{"member": "NiAl(110)", "note": "It has 15.5 per nm². From the bottom up, the repeat's layers of atoms around the O are 8 Ni + 2 Al / 5 Al / 9 O / 5 Al / 7 Ni + 3 Al, with 2.0, 1.0, 0.9 and 2.1 Å between their mean heights. The plane there that the fewest bonds between the leads' atoms cross has 5% as many as in the lower crystal, counting a bond as fading from 2.55 to 2.85 Å. Other forms, in r²SCAN: 10.8 (0.02 J/m² higher) and 9.87 (0.02 J/m² higher).", "r²SCAN": 9.15, "PBEsol": 7.68, "LAK": 9.97}, {"member": "Ru(0001)", "note": "It has 14.7 per nm². 13:7 cells of Ru:NiAl, with their closest rows 0° apart and strains of up to 1.1%. From the bottom up, the repeat's layers of atoms around the O are 13 Ru / 13 Ru / 6 O + 5 Al + 5 Ni / 6 O + 5 Al + 5 Ni (over 1.7 Å) / 7 Al + 7 Ni (over 1.1 Å) / 7 Al + 7 Ni, with 2.1, 2.2, 1.9, 2.1 and 2.0 Å between their mean heights. The plane there that the fewest bonds between the leads' atoms cross has 54% as many as in the lower crystal, counting a bond as fading from 2.72 to 3.03 Å. r²SCAN's resistance is with spin, and with moments of up to 0.7 μB at or near the join. Without spin the same structure has 2.76 fΩ m² (within 1%). PBEsol and LDA lost those moments, which may be an artefact of r²SCAN, so the value without spin is the one to compare across methods. In PBEsol and LDA: some or all of the moments that the run started with faded. The largest moment between the leads is 0.7 μB in r²SCAN, 0.0 μB in PBEsol and 0.0 μB in LDA. Other forms, in r²SCAN: 2.66 (0.02 J/m² higher) and 2.8 (0.04 J/m² higher).", "r²SCAN": 2.78, "PBEsol": 2.71, "LDA": 2.7}], "agreement": {"margin": 0.02, "all methods": {"on_each_member's_sign": {"agree": 2, "disagree": 0}, "on_each_pair's_order": {"agree": 1, "disagree": 0}}, "PBEsol against r²SCAN": {"on_each_member's_sign": {"agree": 2, "disagree": 0}, "on_each_pair's_order": {"agree": 1, "disagree": 0}, "mean_difference": -0.77, "mean_absolute_difference_as_percent_of_the_mean_size": 12.9, "mean_absolute_difference_in_changes_between_members_as_percent_of_their_mean_size": 22.0}}}, {"quantity": "the least work of separation that was found, with the foreign atoms free to take either face, in J/m²", "methods_and_checks": ["Plane-wave DFT, at 0 K, with the other methods as single points. A join with foreign atoms is in the lowest form that was found with the conductors' faces free to rearrange, and not as a process would leave it. Leads of one conductor are aligned or twinned, so their clean join has no ordinary grain boundary and little or no resistance, whereas two conductors' has its own. Its values can differ twofold between nearly tied forms, or between repeats. The work of separation is the least that was found for a cut at the join, with the foreign atoms free to take any place on either face, so a fast crack may need more. The leads' atoms only relax after each such move, though that can rebuild a face. None comes from or goes to the bulk on parting, so the faces keep any vacancies of the join. Works of adhesion missed our lab check, on 12 similar pairs, nearly all with Cu. Clean cells at 0 K differed from the measurements, most of which were made hot, by 99% of their size on average (10 too high)."], "members": [{"member": "NiAl(110)", "note": "It has 15.5 per nm². From the bottom up, the repeat's layers of atoms around the O are 8 Ni + 2 Al / 5 Al / 9 O / 5 Al / 7 Ni + 3 Al, with 2.0, 1.0, 0.9 and 2.1 Å between their mean heights. The plane there that the fewest bonds between the leads' atoms cross has 5% as many as in the lower crystal, counting a bond as fading from 2.55 to 2.85 Å. On parting, 3 Al of the leads moved by over 1 Å (up to 1.6), and the work includes whatever that rebuilding gains.", "r²SCAN": 2.19, "PBEsol": 2.21, "RPBE": 1.51}, {"member": "Ru(0001)", "note": "It has 14.7 per nm². 13:7 cells of Ru:NiAl, with their closest rows 0° apart and strains of up to 1.1%. From the bottom up, the repeat's layers of atoms around the O are 13 Ru / 13 Ru / 6 O + 5 Al + 5 Ni / 6 O + 5 Al + 5 Ni (over 1.7 Å) / 7 Al + 7 Ni (over 1.1 Å) / 7 Al + 7 Ni, with 2.1, 2.2, 1.9, 2.1 and 2.0 Å between their mean heights. The plane there that the fewest bonds between the leads' atoms cross has 54% as many as in the lower crystal, counting a bond as fading from 2.72 to 3.03 Å. On parting, 3 Al of the leads moved by over 1 Å (up to 2.5), and the work includes whatever that rebuilding gains.", "r²SCAN": 2.22, "PBEsol": 2.39, "RPBE": 1.48}], "agreement": {"margin": 0.05, "all methods": {"on_each_member's_sign": {"agree": 2, "disagree": 0}, "on_each_pair's_order": {"agree": 0, "disagree": 0, "too_close_to_tell": 1}}, "PBEsol against r²SCAN": {"on_each_member's_sign": {"agree": 2, "disagree": 0}, "on_each_pair's_order": {"agree": 0, "disagree": 0, "too_close_to_tell": 1}, "mean_difference": 0.095, "mean_absolute_difference_as_percent_of_the_mean_size": 4.3, "mean_absolute_difference_in_changes_between_members_as_percent_of_their_mean_size": null}, "RPBE against r²SCAN": {"on_each_member's_sign": {"agree": 2, "disagree": 0}, "on_each_pair's_order": {"agree": 0, "disagree": 0, "too_close_to_tell": 1}, "mean_difference": -0.71, "mean_absolute_difference_as_percent_of_the_mean_size": 32.2, "mean_absolute_difference_in_changes_between_members_as_percent_of_their_mean_size": null}}}]}